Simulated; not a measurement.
{"formula": "SrLaMo2O8", "space_group": "I-4", "property": "relaxed structure and formation energy", "method": {"name": "r²SCAN+U (U = 2.7 eV on Mo)", "program": "dft", "known_error": "On oxides and halides with a U in our tests, it missed measured formation enthalpies by 0.03 eV per atom and volumes by 1% on average. Its competing phases and elements may have used any of our builds. Put on one zero, their energies agreed within 0.13 meV per atom in nine of ten, but about one magnetic run in fifty ended in another state."}, "notes": ["A learned potential took the relaxation's first steps, and DFT finished it. No distortion of lower symmetry was looked for, except any that an order of spins or orbitals brings, so the crystal may be unstable against one.", "The hull is built from a list of measured and predicted phases of these elements, in the same method. Most of those were relaxed by a learned potential and then loosely by DFT, which in a few left the potential's cell as it was.", "The energies of the metals with a U, and of O₂, F₂ and Cl₂, each have a shift that is fitted to measured formation enthalpies.", "A label such as Mo1 counts that element's sites, in the structure's order.", "The formation energy is relative to fcc Sr (ferromagnetic in r²SCAN, unlike the real metal; the moments lower that metal by about 8 meV per Sr atom), double hcp La, Mo's fitted energy and O₂'s fitted energy.", "Our list of phases has no other structure of this formula, so none was compared.", "Its gap is called direct or indirect in the zone of the magnetic cell, which is twice as large as the crystal's primitive cell and folds its bands.", "The gap in r²SCAN+U may be too narrow, but a U on Mo or W can also open a gap in a crystal that is really a metal.", "r²SCAN+U can choose the wrong magnetic order, or give one to a crystal that really has none.", "A U can give moments to a compound with one d electron that really has none, as it does the metal SrVO₃, and VO₂, whose ions really pair."], "caution": "Some of these results are doubtful; see the notes after them.", "structure": {"cell": {"a": 5.398, "c": 11.857}, "sites": [["Sr", "2a", 0, 0, 0], ["La", "2c", 0, 0.5, 0.25], ["Mo", "2b", 0, 0, 0.5], ["Mo", "2d", 0, 0.5, 0.75], ["O", "8g", 0.1452, 0.2345, 0.4184], ["O", "8g", 0.1585, 0.7513, 0.8269]], "relaxed_in": "r²SCAN+U (U = 2.7 eV on Mo)", "before_relaxation": {"source": "a calculated one from the Alexandria database", "space_group": "I-4", "cell": {"a": 5.448, "c": 12.044}, "sites": [["Sr", "2a", 0, 0, 0], ["La", "2c", 0, 0.5, 0.25], ["Mo", "2b", 0, 0, 0.5], ["Mo", "2d", 0, 0.5, 0.75], ["O", "8g", 0.145, 0.2372, 0.4183], ["O", "8g", 0.1609, 0.7536, 0.8268]]}}, "values": {"formation_energy_eV_per_atom": -2.747, "energy_above_hull_meV_per_atom": 30, "band_gap_eV": 1.16, "gap_is_direct": false, "least_direct_gap_eV": 1.21, "density_g_per_cm3": 5.25, "volume_Å3_per_atom": 14.39, "magnetic_order": "antiferromagnetic", "kind_of_order_is_decided_in_this_method": true, "net_moment_μB_per_formula_unit": 0.0, "dimensions_of_bonding": 3, "is_polar": false, "nearest_neighbours_Å": {"Mo–O": 1.78, "La–O": 2.46, "Sr–O": 2.58}, "neighbours": {"Sr": "8 O (4 at 2.58 and 4 at 2.60 Å) [SrO₈ triangular dodecahedron]", "La": "8 O (4 at 2.46 and 4 at 2.58 Å) [LaO₈ triangular dodecahedron]", "Mo1": "4 O at 1.78 Å [MoO₄ tetrahedron, angles 107 to 114°]", "Mo2": "4 O at 1.84 Å [MoO₄ tetrahedron, angles 104 to 121°]", "O1": "1 Mo at 1.78 Å, 1 La at 2.58 Å and 1 Sr at 2.58 Å", "O2": "1 Mo at 1.84 Å, 1 La at 2.46 Å and 1 Sr at 2.60 Å"}, "shortest_distances_of_other_pairs_Å": {"Sr–Mo": 3.82, "La–Mo": 3.82}, "lowest_mixture_of_other_formulas": [{"formula": "SrMoO4", "space_group": "I4_1/a", "share_of_atoms": 0.5, "formation_energy_eV_per_atom": -2.678, "structure_is_from": "the Materials Project"}, {"formula": "La2MoO6", "space_group": "I4_1/acd", "share_of_atoms": 0.375, "formation_energy_eV_per_atom": -3.151, "structure_is_from": "the Materials Project"}, {"formula": "MoO2", "space_group": "P4_2/mnm", "share_of_atoms": 0.125, "formation_energy_eV_per_atom": -2.052, "structure_is_from": "the Materials Project"}], "energy_above_that_mixture_meV_per_atom": 30}, "notes_on_the_results": {"notes": ["Through its 8 O, Sr shares edges with 4 La, and corners with 8 Mo. Through its 8 O, La shares edges with 4 Sr, and corners with 8 Mo. Through its 4 O, each Mo shares corners with 4 Sr and 4 La.", "Occupations of the d shells' natural orbitals, out of 1 for each spin, with U = 2.7 eV on Mo: Mo1, 0.41, 0.40 × 2, 0.39, 0.38 in both spins; Mo2, majority 0.96, 0.39, 0.37, 0.35 × 2 and minority 0.37, 0.34 × 2, 0.33, 0.25.", "The electrons with a U may settle in several states, and this is the lowest that a search found in this cell."]}, "run_times": {"relaxation_and_ground_state": ["The learned potential PET-MAD, first guess at the structure, which DFT may not use (12 atoms): 11 s on 4 vCPUs (AMD EPYC).", "r²SCAN+U single point, 5 runs (12 atoms): from 12 s (128 k-points, light settings) to 43 s (245 k-points, spin-polarised) on 4 vCPUs (AMD EPYC), summing to 1.8 min.", "r²SCAN+U single point, 7 runs (spin-polarised): from 10 s (24 atoms, 18 k-points, light settings) to 56 s (24 atoms, 128 k-points) on 16 vCPUs (AMD EPYC), summing to 2.6 min.", "r²SCAN+U search for the lowest filling of the orbitals, 2 runs (spin-polarised, light settings): 19 s (24 atoms, 8 k-points) and 1.9 min (12 atoms, 16 k-points) on 4 vCPUs (AMD EPYC).", "r²SCAN+U relaxation (12 atoms, 128 k-points, spin-polarised, 8 steps): 19 s on 16 vCPUs (AMD EPYC).", "r²SCAN+U single point with band energies, 2 runs (24 atoms, 128 k-points, spin-polarised): 44 s (bands at 29 k-points) and 84 s (bands at 115 k-points) on 16 vCPUs (AMD EPYC).", "Together these used 98 vCPU-minutes."]}}